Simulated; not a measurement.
{"formula": "Bi6PuO12", "space_group": "P-1", "property": "magnetic ordering temperature, exchange couplings and magnons", "method": {"name": "r²SCAN+U (U = 1 eV on Pu) fit to collinear orders' energies, with a classical Monte Carlo", "program": "The DFT code and UppASD 6.0.2", "known_error": "Our tests had too few crystals with such spins to give its error."}, "notes": ["The couplings are from the energies of collinear orders, with the relaxed crystal held. 14 runs were made, in cells of up to 38 atoms. The k-meshes have 18 to 27 points.", "The Curie–Weiss temperature is much rougher than an ordering temperature, and can have the wrong sign where couplings compete.", "With the same couplings, quantum spins S would have mean-field and Curie–Weiss temperatures (S + 1)/S times as large as these classical ones.", "With a U the couplings and magnons may still be too strong. Classical spins order too low, which can hide that in the temperature.", "The remaining notes are on the crystal's structure and ground state.", "An order of f orbitals can distort a crystal far more here than it really does.", "r²SCAN+U can choose the wrong magnetic order, or give one to a crystal that really has none."], "caution": "Some of these results are doubtful; see the notes after them.", "values": {"curie_temperature_K": null}, "structure": {"cell": {"a": 6.798, "b": 6.839, "c": 6.986, "alpha": 96.99, "beta": 102.07, "gamma": 100.82}, "sites": [["Bi", "2i", 0.1698, 0.5969, 0.3173], ["Bi", "2i", 0.2871, 0.1406, 0.5823], ["Bi", "2i", 0.4189, 0.6932, 0.856], ["Pu", "1a", 0, 0, 0], ["O", "2i", 0.0128, 0.7297, 0.932], ["O", "2i", 0.0898, 0.9549, 0.313], ["O", "2i", 0.1626, 0.396, 0.5321], ["O", "2i", 0.316, 0.0877, 0.9878], ["O", "2i", 0.4239, 0.5497, 0.1722], ["O", "2i", 0.4444, 0.7794, 0.5544]], "relaxed_in": "r²SCAN+U (U = 1 eV on Pu)", "starting_structure": "a calculated one from the Alexandria database"}, "ground_state": {"method": "r²SCAN+U", "program": "dft", "energy_above_hull_meV_per_atom": 26, "magnetic_order": "ferromagnetic"}, "notes_on_the_results": {"notes": ["Because of the f moments of Pu, none of the figures below is given as a value.", "They are fitted to E = −Σ J e·e over pairs of unit vectors, so a positive J favours parallel spins. There are 6 couplings, out to 9.2 Å, which take in those of longer bonds. Of the couplings, 4 are too small to tell from none, and taken as none. The fit misses the energies by 0.05 meV per spin, where those energies span 1.2 meV per spin. So large a misfit could hide weak couplings that matter, so the results are rough. The spins are Pu 2.0 μB, by the orders' net moments. Spin–orbit coupling is left out, and the functional describes the f moments of Pu badly, so what follows may be far from the truth.", "The chief couplings in meV, each with the first atom's number of such neighbours: Pu–Pu +0.35 (2 at 6.80 Å), +0.19 (2 at 6.84 Å).", "All of one atom's couplings add up to: Pu +1.09 meV.", "In the model this order is stable against every small turn, so no spiral, canting or other order lies lower.", "In a classical Monte Carlo (UppASD) it orders at 1.7 K, against 4.2 K in mean field. In one direction its order has next to no stiffness, since its layers or chains are hardly coupled or since couplings cancel, and a lone layer or chain of such spins never quite orders. So the Monte Carlo's figure is only an estimate: the temperature at which the order spreads across the finite sample that was simulated, or across one of its layers. Whether and where the real crystal orders would depend on its anisotropy and on quantum fluctuations, which are left out. The Curie–Weiss temperature is +4.2 K for these classical spins.", "Magnons, by UppASD's linear spin-wave theory without anisotropy: their band is 2.2 meV wide, and some spins twist almost freely, at least in one direction, so no stiffness is given for the long waves.", "The remaining notes are on the crystal's structure and ground state.", "The crystal's relaxation began in space group R-3 with 19 atoms in the primitive cell, and didn't keep that symmetry.", "The ground state's moments on plutonium are the spins alone, without the orbital moments that spin–orbit coupling brings. The real moments on plutonium, and their order, may be quite different, or they may vanish."]}, "run_times": {"this_property": ["r²SCAN+U single point, 14 runs (38 atoms, spin-polarised): from 30 s (3×3×3 k-mesh) to 87 s (18 k-points) on 16 vCPUs, summing to 13 min.", "UppASD, classical Heisenberg Monte Carlo temperature scan with the model's ground state and spin waves (1 spin and 2 couplings per cell, supercells of some thousands of spins): 16 s on 16 vCPUs (Intel Xeon).", "Together these used 3.6 vCPU-hours."]}}